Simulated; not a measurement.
{"formula": "TiRh4Zn2Al", "space_group": "P4/mmm", "property": "electron–phonon coupling and superconductivity", "method": {"name": "Harmonic phonons and their coupling to the electrons by linear response in r²SCAN, without spin–orbit coupling, and then the isotropic Eliashberg equations, with an assumed μ* of 0.13, the conventional value (arXiv:cond-mat/9604124), which we take at the phonons' root mean square energy", "program": "dft", "known_error": "In our tests on 39 superconductors it gave 0.3 to 5.5 times the measured transition temperature, and typically 1.3 times, on 20 its λ was typically 1.5 times the value inferred from experiment, and a few metals that hardly superconduct, or don't, got transitions of up to 12 K."}, "notes": ["The mesh of phonons stands for a supercell 12 Å wide. The electrons' smearing of 0.4 eV, with which the phonons were calculated, can hide a weak charge-density wave. For the sums over the Fermi surface, the phonons and their coupling were interpolated onto a much denser mesh.", "A transition temperature of zero means that none was found down to 0.1 K."], "caution": "Some of these results are doubtful; see the notes after them.", "values": {"electron_phonon_coupling_lambda": 0.1, "lambda_by_the_element_that_moves": {"Ti": 0.01, "Rh": 0.05, "Zn": 0.02, "Al": 0.01}, "three_lowest_branches_share_of_lambda_percent": 24, "most_strongly_coupled_share_of_the_zone_that_gives_half_of_lambda_percent": 37, "superconducting_temperature_K": 0.0, "superconducting_temperature_at_other_mu_star_K": {"0.10": 0, "0.16": 0}, "superconducting_temperature_anisotropic_K": 0.0, "sommerfeld_coefficient_with_phonon_enhancement_mJ_per_K2_per_mol_of_formula_units": 4.4, "states_of_both_spins_at_fermi_level_per_eV_per_atom": 0.21, "plasma_energy_eV": 4.0, "root_mean_square_fermi_speed_1e6_m_per_s": 0.63, "coupling_weighted_logarithmic_mean_phonon_energy_meV": 20, "coupling_weighted_root_mean_square_phonon_energy_meV": 24, "lambda_times_mean_square_phonon_energy_meV2": 53, "phonon_energy_below_which_half_of_lambda_lies_meV": 20, "highest_phonon_energy_meV": 41}, "structure": {"cell": {"a": 4.233, "c": 6.029}, "sites": [["Ti", "1a", 0, 0, 0], ["Rh", "4i", 0, 0.5, 0.2541], ["Zn", "1b", 0, 0, 0.5], ["Zn", "1c", 0.5, 0.5, 0], ["Al", "1d", 0.5, 0.5, 0.5]], "relaxed_in": "r²SCAN", "starting_structure": "a calculated one from the Open Quantum Materials Database"}, "ground_state": {"method": "r²SCAN", "program": "dft", "energy_above_hull_meV_per_atom": 0, "magnetic_order": "none"}, "notes_on_the_results": {"notes": ["With an eighth of the points on the mesh for the Fermi surface, λ comes out within 1%. The full mesh's density of states is within 3% of the converged one. The phonons' own mesh wasn't refined. At q = (0.5, 0, 0), q = (0.5, 0, 0.5), q = (0.5, 0.5, 0) and q = (0.5, 0.5, 0.5) in the reciprocal axes of the cell that is given, where a distortion would double the primitive cell, the phonons are merely interpolated, so an instability there could be missed."]}, "run_times": {"this_property": ["r²SCAN single point, 2 runs (8 atoms): 4 s (96 k-points) and 16 s (810 k-points) on 4 vCPUs (Intel Xeon).", "r²SCAN relaxation (8 atoms, 384 k-points, 2 steps): 11 s on 4 vCPUs (Intel Xeon).", "r²SCAN DFPT electron–phonon coupling with its ground state, Boltzmann resistivity and Eliashberg equations (8 atoms, 486 k-points, 18-point q-mesh, 9,216-point fine k- and q-mesh): 9.9 min on 60 vCPUs (Intel Xeon).", "Together these used 10 vCPU-hours."]}}